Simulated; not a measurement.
{"formula": "YbBi2S4", "space_group": "Pnma", "property": "effective masses", "method": {"name": "r²SCAN without spin–orbit coupling or phonons, as the bare bands' conductivity masses, averaged over each edge's carriers at 300 K", "program": "The DFT code and BoltzTraP2 26.3.1"}, "notes": ["A carrier's mass is the harmonic mean over directions.", "The distance to the next band is the least at one k-point, among the states within 0.1 eV of the edge.", "A density-of-states mass gives the effective density of states at 300 K, and can lie under the conductivity mass where a band isn't parabolic.", "Spin–orbit coupling splits a degenerate valence top, and can make the holes' density-of-states mass lighter.", "Values are capped at 50 mₑ. A heavier mass is only rough, and the interpolation's noise can make it far too light.", "r²SCAN puts ytterbium's filled 4f states too high, so the holes here may be theirs where a real crystal's aren't.", "Coordinates of k are in the reciprocal axes of the conventional cell.", "The remaining notes are on the crystal's structure and ground state.", "r²SCAN binds trivalent Yb too weakly, by about 0.6 eV for each Yb atom beyond its usual error, and divalent YbCl₂ by 0.4, in our tests against measurement.", "r²SCAN puts ytterbium's filled 4f states too high, so the real gap may be much wider than r²SCAN's.", "With spin–orbit coupling a gap in r²SCAN is usually too narrow, so it needn't be nearer the real one than the gap without."], "caution": "Some of these results are doubtful; see the notes after them.", "values": {"electron_mass_mₑ": 1.2, "electron_masses_by_direction_mₑ": {"along a": 1.0, "along b": 1.2, "along c": 1.4}, "electron_density_of_states_mass_mₑ": 3.7, "effective_density_of_conduction_states_at_300_K_per_cm3": 1.8e+20, "conduction_bottom_at": "near k = (0.39, 0, 0)", "distance_to_the_next_conduction_band_eV": 0.0, "hole_mass_mₑ": "over 50", "hole_masses_by_direction_mₑ": {"along b": 36, "along c": "over 50", "along a": "over 50"}, "hole_density_of_states_mass_mₑ": 35, "effective_density_of_valence_states_at_300_K_per_cm3": 5.3e+21, "valence_top_at": "near k = (0.39, 0, 0)", "distance_to_the_next_valence_band_eV": 0.0}, "structure": {"cell": {"a": 11.772, "b": 3.96, "c": 14.359}, "sites": [["Yb", "4c", 0.2355, 0.25, 0.1477], ["Bi", "4c", 0.3866, 0.25, 0.4057], ["Bi", "4c", 0.437, 0.25, 0.8914], ["S", "4c", 0.1826, 0.25, 0.5166], ["S", "4c", 0.2504, 0.25, 0.7919], ["S", "4c", 0.4411, 0.25, 0.5922], ["S", "4c", 0.4694, 0.25, 0.2068]], "relaxed_in": "r²SCAN", "starting_structure": "a calculated one from the Materials Project"}, "ground_state": {"method": "r²SCAN", "program": "dft", "energy_above_hull_meV_per_atom": 58, "magnetic_order": "none"}, "notes_on_the_results": {"notes": ["Spin–orbit coupling, which is left out, takes much of r²SCAN's gap, so the real masses may be far from these, and even several times lighter.", "Holes, whose edge lies at a point near k = (0.39, 0, 0): 36.5 mₑ along b, 130 along c and 150 along a, with a harmonic mean of 72. Their density-of-states mass, with all bands and valleys, is 35.3 mₑ. Two bands meet at the edge, to within 5 meV.", "HSE06 puts the valence top near k = (0, 0.17, 0), so the holes' masses may differ from these.", "The gap of these bands, 0.16 eV, is well under HSE06's, 1.12, so their edges may be other states than the real ones, or have other shapes.", "The remaining notes are on the crystal's structure and ground state.", "Spin–orbit coupling takes the ground state's density of states at the Fermi level from 0.00 to 2.72 per eV per atom."], "on_the_method": {"known_error": "We have no test on bands as narrow as its holes', whose masses depend strongly on the functional, and whose real carriers often hop as small polarons."}}, "run_times": {"this_property": ["r²SCAN single point with band energies, 7 runs (28 atoms, 40 k-points): from 15 s (bands at 2 k-points) to 98 s (bands at 320 k-points) on 16 vCPUs (AMD EPYC), summing to 6.8 min.", "BoltzTraP2, band interpolation and Boltzmann transport (28 atoms, 32 bands, 684 irreducible k-points): 29 s on 4 vCPUs (AMD EPYC).", "Together these used 1.9 vCPU-hours."]}}